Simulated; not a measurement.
{"formula": "CaScSb", "space_group": "P4/nmm", "property": "relaxed structure and formation energy", "method": {"name": "r²SCAN+rVV10", "program": "dft"}, "notes": ["A learned potential took the relaxation's first steps, and DFT finished it. No distortion of lower symmetry was looked for, except any that an order of spins or orbitals brings, so the crystal may be unstable against one.", "The values with spin–orbit coupling rest on a further run, with no atom moved and the spins started along c. All the others leave it out.", "The hull is built from a list of measured and predicted phases of these elements, in the same method. Most of those were relaxed by a learned potential and then loosely by DFT, which in a few left the potential's cell as it was.", "In our tests the cohesive energies of 22 transition metals missed by 0.4 eV per atom on average, and a compound carries its elements' errors in proportion.", "The formation energy is relative to fcc Ca, hcp Sc (ferromagnetic in r²SCAN+rVV10, unlike the real metal; the moments lower that metal by about 40 meV per Sc atom) and rhombohedral Sb.", "r²SCAN+rVV10 can give a metal moments that are too large, or that the real one lacks, and can choose the wrong order."], "caution": "Some of these results are doubtful; see the notes after them.", "values": {"formation_energy_eV_per_atom": -0.97, "energy_above_hull_meV_per_atom": 36, "cohesive_energy_eV_per_atom": 4.05, "band_gap_eV": 0.0, "states_at_fermi_level_per_eV_per_atom": 0.24, "unenhanced_sommerfeld_coefficient_mJ_per_K2_per_mol_of_atoms": 0.57, "density_g_per_cm3": 4.24, "volume_Å3_per_atom": 27.01, "magnetic_order": "antiferromagnetic", "kind_of_order_is_decided_in_this_method": false, "net_moment_μB_per_formula_unit": 0.0, "formation_energy_with_spin_orbit_eV_per_atom": -0.97, "band_gap_with_spin_orbit_eV": 0.0, "states_at_fermi_level_with_spin_orbit_per_eV_per_atom": 0.24, "dimensions_of_bonding": 3, "is_polar": false, "nearest_neighbours_Å": {"Sc–Sb": 3.05, "Ca–Sb": 3.24}, "neighbours": {"Ca": "5 Sb (4 at 3.24 and 1 at 3.27 Å), 4 Sc at 3.60 Å and 4 Ca at 4.03 Å", "Sc": "4 Sb at 3.05 Å, 4 Sc at 3.15 Å and 4 Ca at 3.60 Å", "Sb": "4 Sc at 3.05 Å and 5 Ca (4 at 3.24 and 1 at 3.27 Å)"}, "lowest_mixture_of_other_formulas": [{"formula": "Ca5Sb3", "space_group": "Pnma", "share_of_atoms": 0.533, "formation_energy_eV_per_atom": -1.196, "structure_is_from": "the Materials Project"}, {"formula": "Sc2Sb", "space_group": "P4/nmm", "share_of_atoms": 0.4, "formation_energy_eV_per_atom": -0.915, "structure_is_from": "the Materials Project"}, {"formula": "Sc", "share_of_atoms": 0.067}], "energy_above_that_mixture_meV_per_atom": 34}, "structure": {"origin_choice": 2, "cell": {"a": 4.453, "c": 8.175}, "sites": [["Ca", "2c", 0.25, 0.25, 0.3459], ["Sc", "2a", 0.75, 0.25, 0], ["Sb", "2c", 0.25, 0.25, 0.7456]], "relaxed_in": "r²SCAN+rVV10", "before_relaxation": {"source": "a calculated one from the Alexandria database", "space_group": "P4/nmm", "origin_choice": 2, "cell": {"a": 4.481, "c": 8.214}, "sites": [["Ca", "2c", 0.25, 0.25, 0.3458], ["Sc", "2a", 0.75, 0.25, 0], ["Sb", "2c", 0.25, 0.25, 0.7479]]}}, "notes_on_the_results": {"notes": ["The states at the Fermi level are averaged over about 0.1 eV. Its bands overlap so little that this average may be what gives it most of them, so they and the Sommerfeld coefficient are only rough.", "The crystal lies 36 meV per atom above another structure of this formula, one from Alexandria in space group I4/mmm. That structure has a formation energy of −1.007 eV per atom and 27.3 Å³ per atom, and is listed with 6 atoms in its primitive cell. On its own mesh of k-points, that structure's gap is zero in r²SCAN+rVV10 (a full calculation may find another magnetic order, and a gap that differs by about 1 eV).", "The magnetic order is undecided, since the lowest states are too close to rank with confidence.", "In its magnetic order, a distortion strains the crystal by up to 1.2%, which is averaged out in the structure that is given.", "It has no gap, as the valence and conduction bands overlap, by at least 0.14 eV.", "With spin–orbit coupling it has no gap, as the valence and conduction bands overlap by at least 0.14 eV. Without it there is none, as they overlap by at least 0.14 eV. The two overlaps come from different k-points, so a change in them needn't all be the coupling's."], "on_the_method": {"known_error": "On compounds with a large volume per atom in our tests, it missed measured formation enthalpies by 0.06 eV per atom and volumes by 1.7% on average. Its competing phases and elements may have used any of our builds. Put on one zero, their energies agreed within 0.13 meV per atom in nine of ten, but about one magnetic run in fifty ended in another state."}}, "run_times": {"relaxation_and_ground_state": ["The learned potential PET-MAD, first guess at the structure, which DFT may not use (6 atoms): 17 s on 4 vCPUs (AMD EPYC).", "r²SCAN+rVV10 single point, 8 runs (6 atoms): from 12 s (294 k-points, light settings) to 52 s (512 k-points, spin-polarised) on 4 vCPUs (Intel Xeon), summing to 3.6 min.", "r²SCAN+rVV10 single point, 12 runs (spin-polarised): from 6 s (12 atoms, 147 k-points, light settings) to 79 s (24 atoms, 98 k-points, light settings) on 16 vCPUs, summing to 3.4 min.", "r²SCAN+rVV10 relaxation, 4 runs (spin-polarised): from 6 s (6 atoms, 216 k-points, 4 steps) to 39 s (12 atoms, 256 k-points, 5 steps) on 16 vCPUs, summing to 72 s.", "r²SCAN+rVV10 single point (6 atoms, 294 k-points, spin-polarised, light settings): 55 s on 4 vCPUs (Intel Xeon).", "r²SCAN+rVV10 single point with band energies, 3 runs (12 atoms, 256 k-points, spin-polarised): from 20 s (bands at 15 k-points) to 43 s (bands at 143 k-points) on 16 vCPUs (Intel Xeon), summing to 85 s.", "r²SCAN+rVV10 single point with density of states (12 atoms, 64 k-points, 512-point k-mesh for the density of states, spin-polarised): 19 s on 16 vCPUs (Intel Xeon).", "r²SCAN+rVV10+SOC single point with density of states (12 atoms, 64 k-points, 512-point k-mesh for the density of states): 41 s on 16 vCPUs (AMD EPYC).", "r²SCAN+rVV10+SOC single point with band energies (12 atoms, 64 k-points, bands at 11 k-points): 48 s on 16 vCPUs (Intel Xeon).", "Together these used 2.4 vCPU-hours."]}}